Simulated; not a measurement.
{"formula": "Ra2MnCmO6", "space_group": "Fm-3m", "property": "relaxed structure and formation energy", "method": {"name": "r²SCAN+U (U = 1.7 eV on Mn)", "program": "dft", "known_error": "On oxides and halides with a U in our tests, it missed measured formation enthalpies by 0.03 eV per atom and volumes by 1% on average."}, "notes": ["DFT took every step of the relaxation. No distortion of lower symmetry was looked for, except any that an order of spins or orbitals brings, so the crystal may be unstable against one.", "The values with spin–orbit coupling rest on a further run, with no atom moved and the spins started along c. All the others leave it out. With Pa to Cm we haven't tested the coupling's effect on the formation energy against measurement, and it can differ much between functionals and between programs.", "The hull is built from a list of measured and predicted phases of these elements, in the same method. Most of those were relaxed by a learned potential and then loosely by DFT, which in a few left the potential's cell as it was.", "The energies of the metals with a U, and of O₂, F₂ and Cl₂, each have a shift that is fitted to measured formation enthalpies.", "The density takes Cm's mass number as 247.", "The states at the Fermi level are averaged over about 0.1 eV.", "Our list of phases has no other structure of this formula, so none was compared.", "Nearly all the compounds of Cm and Ra from which the hull is built are copies of like elements' compounds, so a missing competing phase is likelier than usual.", "Radium and curium have no stable isotopes, so this crystal is radioactive.", "r²SCAN+U can choose the wrong magnetic order, or give one to a crystal that really has none."], "caution": "Some of these results are doubtful; see the notes after them.", "structure": {"cell": {"a": 8.384}, "sites": [["Ra", "8c", 0.25, 0.25, 0.25], ["Mn", "4a", 0, 0, 0], ["Cm", "4b", 0.5, 0.5, 0.5], ["O", "24e", 0.2338, 0, 0]], "relaxed_in": "r²SCAN+U (U = 1.7 eV on Mn)", "before_relaxation": {"source": "a guess, made by putting other elements into another crystal's structure, with its cell estimated from like compounds, by learned potentials and a fit to DFT's volumes", "space_group": "Fm-3m", "cell": {"a": 8.35}, "sites": [["Ra", "8c", 0.25, 0.25, 0.25], ["Mn", "4a", 0, 0, 0], ["Cm", "4b", 0.5, 0.5, 0.5], ["O", "24e", 0.2316, 0, 0]]}}, "values": {"formation_energy_eV_per_atom": -2.725, "energy_above_hull_meV_per_atom": 64, "band_gap_eV": 0.0, "states_at_fermi_level_per_eV_per_atom": 0.25, "unenhanced_sommerfeld_coefficient_mJ_per_K2_per_mol_of_atoms": 0.59, "density_g_per_cm3": 9.58, "volume_Å3_per_atom": 14.73, "magnetic_order": "ferromagnetic", "kind_of_order_is_decided_in_this_method": true, "net_moment_μB_per_formula_unit": 9.0, "formation_energy_with_spin_orbit_eV_per_atom": -2.748, "band_gap_with_spin_orbit_eV": 0.0, "states_at_fermi_level_with_spin_orbit_per_eV_per_atom": 0.29, "dimensions_of_bonding": 3, "is_polar": false, "nearest_neighbours_Å": {"Mn–O": 1.96, "Cm–O": 2.23, "Ra–O": 2.97}, "neighbours": {"Ra": "12 O at 2.97 Å [RaO₁₂ cuboctahedron]", "Mn": "6 O at 1.96 Å [MnO₆ octahedron]", "Cm": "6 O at 2.23 Å [CmO₆ octahedron]", "O": "1 Mn at 1.96 Å, 1 Cm at 2.23 Å and 4 Ra at 2.97 Å"}, "shortest_distances_of_other_pairs_Å": {"Ra–Mn": 3.63, "Ra–Cm": 3.63}, "lowest_mixture_of_other_formulas": [{"formula": "RaCmO3", "space_group": "Imma", "share_of_atoms": 0.5, "formation_energy_eV_per_atom": -3.092, "structure_is_by_analogy": true}, {"formula": "RaMnO3", "space_group": "P6_3/mmc", "share_of_atoms": 0.5, "formation_energy_eV_per_atom": -2.487, "structure_is_by_analogy": true}], "energy_above_that_mixture_meV_per_atom": 64}, "notes_on_the_results": {"notes": ["Through its 12 O, Ra shares faces with 6 Ra, 4 Mn and 4 Cm, and corners with 12 Ra. Through its 6 O, Mn shares faces with 8 Ra, and corners with 6 Cm. Through its 6 O, Cm shares faces with 8 Ra, and corners with 6 Mn.", "The formation energy is relative to bcc Ra, Mn's fitted energy, antiferromagnetic distorted double hcp Cm and O₂'s fitted energy.", "The relaxed crystal is itself among the listed phases, one built by analogy with a form of Ba₂MnUO₆.", "Occupations of the d shells' natural orbitals, out of 1 for each spin, with U = 1.7 eV on Mn: Mn, majority 0.99 × 3, 0.56 × 2 and minority 0.28 × 2, 0.11 × 3.", "The electrons with a U may settle in several states, and this is the lowest that a search found in this cell.", "Its electrons could fill whole bands, but these overlap the next by at least 0.84 eV.", "The crystal comes out as a metal with its U, which suits insulators: a U favours moments, and an order of charges or orbitals that would open a gap can be missed."]}, "run_times": {"relaxation_and_ground_state": ["r²SCAN+U single point, 19 runs (spin-polarised): from 13 s (10 atoms, 4×4×4 k-mesh, light settings) to 1.9 min (10 atoms, 864 k-points) on 4 vCPUs (Intel Xeon), summing to 12 min.", "r²SCAN+U single point, 5 runs (spin-polarised): from 54 s (20 atoms, 108 k-points, light settings) to 2.7 min (40 atoms, 6×6×6 k-mesh) on 16 vCPUs (Intel Xeon), summing to 7.3 min.", "r²SCAN+U search for the lowest filling of the orbitals, 2 runs (10 atoms, 16 k-points, spin-polarised, light settings): 9 to 21 s each on 4 vCPUs (Intel Xeon).", "r²SCAN+U relaxation, 4 runs (spin-polarised): from 40 s (10 atoms, 7×7×7 k-mesh, 5 steps) to 5.8 min (40 atoms, 5×5×5 k-mesh, 5 steps) on 16 vCPUs (Intel Xeon), summing to 11 min.", "r²SCAN+U single point with band energies, 2 runs (10 atoms, 864 k-points, spin-polarised): 24 s (bands at 33 k-points) and 30 s (bands at 68 k-points) on 16 vCPUs (Intel Xeon).", "r²SCAN+U single point with density of states (10 atoms, 5×5×5 k-mesh, 10×10×10 k-mesh for the density of states, spin-polarised): 63 s on 4 vCPUs (Intel Xeon).", "r²SCAN+U+SOC single point with density of states (10 atoms, 5×5×5 k-mesh, 10×10×10 k-mesh for the density of states): 1.7 min on 16 vCPUs (Intel Xeon).", "Together these used 6.4 vCPU-hours."]}}